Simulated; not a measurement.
{"formula": "TiMnFeGa", "space_group": "F-43m", "property": "magnetic ground state among collinear orders", "method": {"name": "r²SCAN", "program": "dft", "known_error": "On metals of V to Ni other than oxides and halides in our tests, it told rightly whether a magnet has a net moment or is an antiferromagnet in 82 of 96, made strong magnets' net moments 14% too large on average, and gave moments to 13 of 22 that have no magnetic order. Its competing phases and elements may have used any of our builds. Put on one zero, their energies agreed within 0.13 meV per atom in nine of ten, but about one magnetic run in fifty ended in another state."}, "notes": ["The moments are spins alone, and a site's is that within a sphere whose radius is about 0.4 of its atom's shortest bond.", "Moments that are too large can reverse the polarisation's sign, as they do in iron.", "r²SCAN puts the magnetic metals Cr, Fe and Co too low in energy beside many of their compounds, so one that has been made can seem unstable, most of all where that element is among its competing phases.", "In our tests r²SCAN made most magnetic metals' net moments too large, a few by over half. A weak moment can be several times too large, and even a large one may not be real."], "caution": "Some of these results are doubtful; see the notes after them.", "values": {"magnetic_order": "ferrimagnetic", "kind_of_order_is_decided_in_this_method": true, "net_moment_μB_per_formula_unit": 4.26, "magnetisation_T": 0.91, "site_moments_μB": {"Ti": -1.05, "Mn": 3.32, "Fe": 2.44, "Ga": -0.06}, "spin_polarisation_at_fermi_level_percent": -7, "list_of_orders": [{"order": "parallel spins on Mn and Fe with Ti opposed", "energy_meV_per_magnetic_atom": 0}, {"order": "parallel spins on Mn and Fe with Ti and the smaller Fe opposed", "energy_meV_per_magnetic_atom": 18.5}, {"order": "spins opposed in 1/6 of the Fe–Mn pairs at 3.01 Å and 1/3 of the Mn–Mn pairs at 4.26 Å", "energy_meV_per_magnetic_atom": 79}]}, "structure": {"cell": {"a": 6.027}, "sites": [["Ti", "4a", 0, 0, 0], ["Mn", "4c", 0.25, 0.25, 0.25], ["Fe", "4d", 0.75, 0.75, 0.75], ["Ga", "4b", 0.5, 0.5, 0.5]], "relaxed_in": "r²SCAN", "starting_structure": "a calculated one from the Open Quantum Materials Database"}, "ground_state": {"method": "r²SCAN", "program": "dft", "energy_above_hull_meV_per_atom": 37}, "notes_on_the_results": {"notes": ["By their coarse meshes of k-points, the list's energies can be several meV off.", "The polarisation is averaged over about 0.1 eV, and is negative since it favours the minority spin.", "This is the lowest state found from ten collinear starts. The list's distances and energies, per Mn or Fe atom, are from rougher runs with fewer k-points, on the structure relaxed from parallel spins. With the two compared states relaxed and with the full k-points, the best other state of short period whose large spins aren't parallel (spins opposed in half of the Fe–Mn pairs at 3.01 Å and half of Mn–Mn at 4.26 Å) lies 131 meV per Mn or Fe atom higher. An order that turns over less often, as with two layers up and two down, or unevenly, as with one spin in four, lies closer to parallel spins, at +79 meV per Mn or Fe atom in the rougher runs, but isn't counted as the best other state. At least one more order whose period is longer than the shortest in its direction lies closer too, and isn't counted either. The list leaves out further states, from +98 up."]}}